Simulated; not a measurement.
{"material": "Zn(0001) on AlN(11−20) (wurtzite structure)", "family": "metal films on covalent crystals", "design": {"metal": "Zn(0001)", "substrate": "AlN(11-20)"}, "interface": "Zn(0001) on AlN(11−20) (wurtzite structure)", "metal_structure": "hcp", "model": "A clean film on a clean face, at 0 K. It is strained to a common cell with at least six of its atoms to a layer, and never to a smaller one or a multiple of that, even where the two lattices match, so it usually meets the face at many different sites. The work of adhesion is the work to part them, or twice the metal's surface energy if that is less. The contact angle follows from it by the Young–Dupré equation.", "method": "r²SCAN+rVV10 with PAW at 450 eV, in the DFT code. The learned potential PET-MAD searched for the face's reconstruction and the film's placing, and DFT relaxed the lowest that it found, with the ceramic's lower half held and the film's outer layers rigid. There is no dipole correction. Each material's crystal and surface energy, and an insulator's band edges, were calculated once beforehand, and aren't among this design's timed runs.", "check_against_measurements": {"summary": "This method failed its check. The work of adhesion was compared with published wetting, mostly read at second hand. Nearly all is of liquid drops, whose works were divided by 0.78, the median ratio of the liquids' measured tensions to the calculated surface energies. On 27 pairs, changes were 0.65 J/m² off, where 0.45 was allowed and predicting none gives 0.61, and the values were 0.7 J/m² too high on average, perhaps because the measured faces were oxidised. Changes of metal on one crystal were 0.44 off, against 0.70, and changes of crystal 0.92, against 0.36. The angle was not scored, and the height and the barrier are unchecked. Only six of the listed crystals were compared, and no film of Sb, Bi or a compound.", "properties": {}}, "caution": "Some of these results are doubtful; see the notes after them.", "work_of_adhesion_J_per_m2": 1.15, "work_to_part_J_per_m2": 1.2, "work_to_part_before_sides_relax_J_per_m2": 2.35, "work_to_part_by_PET_MAD_J_per_m2": 1.01, "given_back_as_sides_relax_J_per_m2": {"film": 0.79, "ceramic": 0.36}, "contact_angle_degrees": 0, "metal_surface_energy_J_per_m2": 0.58, "ceramic_surface_energy_mean_of_both_faces_J_per_m2": 2.71, "first_layer_above_highest_ceramic_atom_angstrom": 2.17, "first_layer_to_nearest_ceramic_atom": {"Zn–Al": {"least_angstrom": 2.67, "mean_angstrom": 2.84, "film_atoms": 13, "film_atoms_near_the_least": 11, "near_means_within_angstrom": 0.35}, "Zn–N": {"least_angstrom": 1.98, "mean_angstrom": 2.74, "film_atoms": 13, "film_atoms_near_the_least": 6, "near_means_within_angstrom": 0.35}}, "in_the_top_angstrom_of_a_cell_of_the_bare_face": "2 N and 2 Al", "area_angstrom2": 80.2, "film_principal_strains": [0.0583, -0.0179], "angle_as_laid_between_film_shortest_in_plane_bond_and_face_shortest_repeat_degrees": 8.8, "k_mesh": [4, 3, 1], "electron_barrier_with_HSE06_edges_eV": 2.66, "ceramic_HSE06_gap_on_its_mesh_eV": 5.63, "barrier_range_over_the_middle_atoms_eV": 0.11, "barrier_definition": "The bulk's HSE06 conduction edge, lined up on the electrostatic potential at the slab's middle atoms, less the slab's r²SCAN+rVV10 Fermi level. The range is the span of those atoms' line-ups. That span is between single sites of a thin, relaxed slab, and isn't the mean's error. In 173 test designs the innermost atoms alone moved the mean by at most about 0.25 eV.", "bulk_HSE06_and_r2SCAN_edges_seconds_on_16_CPUs": 20, "structure_relaxed_by_PET_MAD": {"cell_angstrom": [[-5.374, 4.973, 0.0], [-5.374, -9.945, 0.0], [0.0, 0.0, 28.319]], "elements": ["Al", "Al", "Al", "Al", "Al", "Al", "N", "N", "N", "N", "N", "N", "Al", "Al", "Al", "N", "N", "N", "Al", "Al", "Al", "N", "N", "N", "Al", "Al", "Al", "N", "N", "N", "Al", "Al", "Al", "N", "N", "N", "Al", "Al", "Al", "Al", "Al", "Al", "N", "N", "N", "N", "N", "N", "Al", "Al", "Al", "Al", "Al", "Al", "N", "N", "N", "N", "N", "N", "Al", "Al", "Al", "N", "N", "N", "Al", "Al", "Al", "N", "N", "N", "Zn", "Zn", "Zn", "Zn", "Zn", "Zn", "Zn", "Zn", "Zn", "Zn", "Zn", "Zn", "Zn", "Zn", "Zn", "Zn", "Zn", "Zn", "Zn", "Zn", "Zn", "Zn", "Zn", "Zn", "Zn", "Zn", "Zn", "Zn", "Zn", "Zn", "Zn", "Zn", "Zn", "Zn", "Zn", "Zn", "Zn", "Zn", "Zn", "Zn", "Zn", "Zn", "Zn", "Zn", "Zn", "Zn", "Zn", "Zn", "Zn", "Zn", "Zn", "Zn"], "positions_angstrom": [[-6.111, -5.057, 5.665], [-0.736, -0.084, 5.665], [-6.111, -0.084, 5.665], [-4.64, -7.544, 5.665], [-4.64, 2.401, 5.665], [-4.64, -2.572, 5.665], [-6.269, -1.848, 5.5], [-6.269, -6.821, 5.5], [-6.269, 3.124, 5.5], [-9.856, -4.335, 5.5], [-4.481, 0.638, 5.5], [-4.481, -4.335, 5.5], [-8.949, -4.956, 6.987], [-3.575, 0.017, 6.987], [-3.575, -4.956, 6.987], [-8.956, -1.881, 7.018], [-3.582, 3.092, 7.018], [-3.582, -1.881, 7.018], [-7.175, -2.469, 6.987], [-7.175, -7.442, 6.987], [-1.8, -2.469, 6.987], [-7.168, -4.367, 7.019], [-1.794, 0.606, 7.019], [-7.168, 0.606, 7.019], [-6.27, -4.969, 8.59], [-0.896, 0.004, 8.59], [-6.27, 0.004, 8.59], [-6.27, -1.894, 8.59], [-6.27, -6.867, 8.59], [-6.27, 3.078, 8.59], [-4.479, -7.456, 8.59], [-4.479, 2.49, 8.59], [-4.479, -2.483, 8.59], [-9.853, -4.38, 8.59], [-4.479, 0.592, 8.59], [-4.479, -4.38, 8.59], [-8.949, -4.967, 10.126], [-3.583, -0.008, 10.128], [-3.582, -4.965, 10.143], [-7.165, -2.477, 10.141], [-7.169, -7.457, 10.122], [-1.794, -2.49, 10.132], [-8.955, -1.888, 10.137], [-3.579, 3.081, 10.129], [-3.589, -1.903, 10.146], [-7.159, -4.372, 10.145], [-1.797, 0.59, 10.135], [-7.159, 0.584, 10.16], [-6.265, -4.96, 11.696], [-0.885, -0.007, 11.663], [-6.262, -0.013, 11.713], [-4.491, -7.448, 11.67], [-4.474, 2.475, 11.663], [-4.477, -2.489, 11.711], [-6.271, -1.902, 11.752], [-6.269, -6.848, 11.69], [-6.244, 3.073, 11.697], [-9.867, -4.366, 11.688], [-4.477, 0.586, 11.717], [-4.476, -4.373, 11.74], [-8.956, -4.991, 13.185], [-3.502, -0.034, 13.179], [-3.538, -4.988, 13.241], [-8.98, -1.864, 13.19], [-3.573, 3.103, 13.155], [-3.485, -1.871, 13.148], [-7.25, -2.515, 13.235], [-7.215, -7.471, 13.171], [-1.771, -2.526, 13.2], [-7.217, -4.361, 13.195], [-1.782, 0.623, 13.172], [-7.15, 0.59, 13.256], [-9.117, 5.383, 15.908], [-6.714, 2.982, 15.922], [-9.838, 7.62, 14.87], [-11.505, 2.504, 15.904], [-9.231, 2.913, 15.093], [-11.595, 5.015, 14.959], [-9.78, 0.569, 15.878], [-8.332, -1.477, 16.178], [-12.706, -2.468, 16.005], [-10.25, -2.205, 14.779], [-11.99, -0.178, 14.904], [-11.481, -4.745, 14.804], [-9.204, -4.396, 15.866], [-10.518, 4.765, 18.046], [-8.026, 3.655, 18.095], [-10.951, 7.469, 18.206], [-12.463, 3.153, 18.326], [-10.063, 2.067, 18.15], [-7.52, 0.897, 17.33], [-12.106, 0.388, 17.413], [-9.636, -0.54, 18.257], [-14.25, -0.901, 18.085], [-11.714, -2.073, 18.306], [-9.284, -3.219, 18.149], [-8.463, 6.375, 18.186], [-11.376, -4.724, 17.458], [-9.013, 4.936, 20.448], [-6.533, 3.788, 20.448], [-9.426, 7.613, 20.448], [-11.08, 3.406, 20.448], [-8.6, 2.258, 20.448], [-11.494, 6.083, 20.448], [-10.667, 0.728, 20.448], [-8.186, -0.419, 20.448], [-12.734, -0.802, 20.448], [-10.253, -1.949, 20.448], [-13.147, 1.876, 20.448], [-12.32, -3.479, 20.448], [-9.84, -4.627, 20.448], [-10.529, 4.808, 22.819], [-8.048, 3.661, 22.819], [-10.942, 7.486, 22.819], [-12.596, 3.278, 22.819], [-10.116, 2.131, 22.819], [-7.635, 0.983, 22.819], [-12.183, 0.601, 22.819], [-9.702, -0.547, 22.819], [-14.25, -0.929, 22.819], [-11.769, -2.077, 22.819], [-9.289, -3.224, 22.819], [-8.462, 6.338, 22.819], [-11.356, -4.754, 22.819]]}, "structure_relaxed_by_DFT": {"cell_angstrom": [[-5.374, 4.973, 0.0], [-5.374, -9.945, 0.0], [0.0, 0.0, 28.319]], "elements": ["Al", "Al", "Al", "Al", "Al", "Al", "N", "N", "N", "N", "N", "N", "Al", "Al", "Al", "N", "N", "N", "Al", "Al", "Al", "N", "N", "N", "Al", "Al", "Al", "N", "N", "N", "Al", "Al", "Al", "N", "N", "N", "Al", "Al", "Al", "Al", "Al", "Al", "N", "N", "N", "N", "N", "N", "Al", "Al", "Al", "Al", "Al", "Al", "N", "N", "N", "N", "N", "N", "Al", "Al", "Al", "N", "N", "N", "Al", "Al", "Al", "N", "N", "N", "Zn", "Zn", "Zn", "Zn", "Zn", "Zn", "Zn", "Zn", "Zn", "Zn", "Zn", "Zn", "Zn", "Zn", "Zn", "Zn", "Zn", "Zn", "Zn", "Zn", "Zn", "Zn", "Zn", "Zn", "Zn", "Zn", "Zn", "Zn", "Zn", "Zn", "Zn", "Zn", "Zn", "Zn", "Zn", "Zn", "Zn", "Zn", "Zn", "Zn", "Zn", "Zn", "Zn", "Zn", "Zn", "Zn", "Zn", "Zn", "Zn", "Zn", "Zn", "Zn"], "positions_angstrom": [[-6.111, -5.057, 5.665], [-0.736, -0.084, 5.665], [-6.111, -0.084, 5.665], [-4.64, -7.544, 5.665], [-4.64, 2.401, 5.665], [-4.64, -2.572, 5.665], [-6.269, -1.848, 5.5], [-6.269, -6.821, 5.5], [-6.269, 3.124, 5.5], [-9.856, -4.335, 5.5], [-4.481, 0.638, 5.5], [-4.481, -4.335, 5.5], [-8.949, -4.956, 6.987], [-3.575, 0.017, 6.987], [-3.575, -4.956, 6.987], [-8.956, -1.881, 7.018], [-3.582, 3.092, 7.018], [-3.582, -1.881, 7.018], [-7.175, -2.469, 6.987], [-7.175, -7.442, 6.987], [-1.8, -2.469, 6.987], [-7.168, -4.367, 7.019], [-1.794, 0.606, 7.019], [-7.168, 0.606, 7.019], [-6.27, -4.969, 8.59], [-0.896, 0.004, 8.59], [-6.27, 0.004, 8.59], [-6.27, -1.894, 8.59], [-6.27, -6.867, 8.59], [-6.27, 3.078, 8.59], [-4.479, -7.456, 8.59], [-4.479, 2.49, 8.59], [-4.479, -2.483, 8.59], [-9.853, -4.38, 8.59], [-4.479, 0.592, 8.59], [-4.479, -4.38, 8.59], [-8.953, -4.967, 10.13], [-3.592, -0.011, 10.132], [-3.587, -4.964, 10.149], [-7.167, -2.477, 10.148], [-7.174, -7.457, 10.122], [-1.802, -2.491, 10.139], [-8.957, -1.887, 10.129], [-3.584, 3.08, 10.119], [-3.597, -1.905, 10.142], [-7.163, -4.373, 10.132], [-1.806, 0.59, 10.119], [-7.165, 0.584, 10.149], [-6.269, -4.958, 11.692], [-0.897, -0.009, 11.654], [-6.275, -0.014, 11.715], [-4.498, -7.445, 11.67], [-4.494, 2.474, 11.655], [-4.491, -2.491, 11.722], [-6.288, -1.904, 11.749], [-6.274, -6.845, 11.674], [-6.263, 3.073, 11.696], [-9.882, -4.361, 11.671], [-4.493, 0.586, 11.7], [-4.477, -4.378, 11.737], [-8.97, -4.979, 13.175], [-3.528, -0.028, 13.184], [-3.544, -4.992, 13.264], [-9.006, -1.872, 13.195], [-3.578, 3.123, 13.11], [-3.503, -1.864, 13.146], [-7.26, -2.514, 13.264], [-7.231, -7.46, 13.154], [-1.787, -2.52, 13.231], [-7.236, -4.362, 13.158], [-1.81, 0.642, 13.124], [-7.15, 0.588, 13.252], [-9.096, 5.48, 15.811], [-6.696, 2.947, 15.836], [-9.774, 7.809, 14.914], [-11.544, 2.454, 15.756], [-9.19, 2.978, 15.157], [-11.543, 5.069, 14.972], [-9.83, 0.58, 15.752], [-8.292, -1.366, 16.058], [-12.74, -2.452, 15.945], [-10.289, -2.191, 14.808], [-12.138, -0.072, 14.975], [-11.707, -4.714, 14.866], [-9.356, -4.525, 15.782], [-10.487, 4.829, 17.876], [-8.012, 3.709, 17.907], [-10.856, 7.498, 18.02], [-12.417, 3.228, 18.162], [-9.984, 2.146, 17.917], [-7.52, 0.953, 17.292], [-12.054, 0.52, 17.527], [-9.585, -0.491, 18.112], [-14.152, -0.92, 17.907], [-11.643, -2.031, 18.139], [-9.209, -3.149, 17.929], [-8.374, 6.382, 18.056], [-11.331, -4.719, 17.542], [-8.939, 4.971, 20.236], [-6.459, 3.824, 20.236], [-9.353, 7.649, 20.236], [-11.006, 3.441, 20.236], [-8.526, 2.294, 20.236], [-11.42, 6.119, 20.236], [-10.593, 0.764, 20.236], [-8.112, -0.384, 20.236], [-12.66, -0.766, 20.236], [-10.179, -1.914, 20.236], [-13.073, 1.911, 20.236], [-12.246, -3.444, 20.236], [-9.766, -4.592, 20.236], [-10.455, 4.844, 22.607], [-7.974, 3.696, 22.607], [-10.868, 7.521, 22.607], [-12.522, 3.314, 22.607], [-10.042, 2.166, 22.607], [-7.561, 1.019, 22.607], [-12.109, 0.636, 22.607], [-9.628, -0.511, 22.607], [-14.176, -0.894, 22.607], [-11.695, -2.041, 22.607], [-9.215, -3.189, 22.607], [-8.388, 6.374, 22.607], [-11.282, -4.719, 22.607]]}, "work_of_adhesion_is_capped": "The calculated work to part is larger than the metal's own work of cohesion, so the work of adhesion is the latter. The work to part is the interface's, and a margin of under about 0.1 J/m² doesn't settle which would break first.", "notes_on_the_results": {"warnings": ["The first layer's atoms have moved sideways against one another by 0.9 Å in rms, so that layer has turned or rearranged under the rest of the film, and the results are for that structure. In PET-MAD this placing takes 1.01 J/m² to part, against a median of 0.97 for all 16."]}, "run_times": ["search of a film's placings with PET-MAD (124 atoms): 88 s on 16 vCPUs (Intel Xeon).", "r²SCAN+rVV10 relaxation of a slab, 6 runs (52 to 124 atoms): 47 to 1,056 s each on 16 vCPUs (AMD EPYC, Intel Xeon).", "r²SCAN+rVV10 levels of a slab (124 atoms): 103 s on 16 vCPUs (AMD EPYC)."]}